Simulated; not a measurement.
{"formula": "TiPt", "space_group": "Pmma", "property": "pair of antisites", "of": {"defect": "Pt and Ti on each other's sites", "charge": 0}, "method": {"name": "r²SCAN supercell, relaxed in a fixed cell", "program": "dft", "known_error": "It wasn't checked against measurement; in seven tests a larger cell changed it by up to 0.34 eV, and may change it by more where the two atoms aren't neighbours or leave their sites."}, "notes": ["Those differ slightly, which adds to the error of any difference between the runs, and can by itself fail a check.", "The values leave out spin–orbit coupling.", "The remaining notes are on the crystal's structure and ground state.", "A real form can lie above another if it is made at high pressure or temperature. DFT can also misrank two forms, as r²SCAN puts rutile above anatase, and hcp Co above bcc."], "caution": "The crystal's structure or ground state is in some doubt; see the notes after the results.", "values": {"energy_to_exchange_two_nearby_atoms_eV": null}, "structure": {"cell": {"a": 4.594, "b": 2.774, "c": 4.854}, "sites": [["Ti", "2e", 0.25, 0, 0.1992], ["Pt", "2f", 0.25, 0.5, 0.687]], "relaxed_in": "r²SCAN", "starting_structure": "a calculated one from the Materials Project"}, "ground_state": {"method": "r²SCAN", "program": "dft", "energy_above_hull_meV_per_atom": 7, "magnetic_order": "antiferromagnetic", "kind_of_order_is_decided_in_this_method": false}, "notes_on_the_results": {"notes": ["Its energy isn't settled. The crystal itself has a lower form, into which the defect lets it relax. With both atoms back on their own sites, the supercell of 64 atoms relaxes to 5 meV per atom under the crystal, or 0.29 eV in all. There Ti has moved furthest, by 0.20 Å, and to within 0.1 Å the space group is Pbcm. In a metal, so small a gain may come from the sampling of k-points. In a supercell of 64 atoms that repeats every 10.7 Å, the calculation gave 1.99 eV for the exchange of Pt–Ti (2.74 Å). The swap is set against the supercell relaxed without it, which lies 0.29 eV under the undistorted crystal. The cell's net moment changed by 0.29 μB. A lone swap's energy in this crystal may be very different, so nothing here counts as a value. A learned potential (PET-OMat) gave DFT its first guess.", "The remaining notes are on the crystal's structure and ground state.", "The crystal lies 7 meV per atom above another structure of this formula, one built by analogy in space group P2_1/m.", "The magnetic order is undecided, since the lowest states are too close to rank with confidence. DFT often gives a metal weak moments that the real one lacks, so this one's may not be real."]}, "run_times": {"this_property": ["The learned potential PET-OMat, relaxations of a supercell with an antisite pair (64 atoms, 2 defect positions): 27 s on 16 vCPUs (AMD EPYC).", "r²SCAN relaxation in a fixed cell, with its SCF unconverged, 3 runs (64 atoms, 16 k-points, spin-polarised): from 25 min to 41 min (3 steps) on 16 vCPUs (AMD EPYC), summing to 95 min.", "r²SCAN relaxation in a fixed cell, 3 runs (64 atoms, 16 k-points, spin-polarised): from 2.3 h (10 steps) to 4.3 h (12 steps) on 32 vCPUs, summing to 9.6 h.", "r²SCAN single point, 7 runs (spin-polarised): from 19 s (8 atoms, 1,512 k-points) to 4.7 min (64 atoms, 16 k-points) on 16 vCPUs (AMD EPYC), summing to 19 min.", "r²SCAN single point (8 atoms, 128 k-points, spin-polarised): 13 s on 4 vCPUs (Intel Xeon).", "r²SCAN single point, 3 runs (64 atoms, 189 k-points, spin-polarised): 8.3 to 33 min each on 32 vCPUs, summing to 68 min.", "r²SCAN single point, with its SCF unconverged (64 atoms, 16 k-points, spin-polarised): 21 min on 16 vCPUs (AMD EPYC).", "r²SCAN single point (64 atoms, 16 k-points, spin-polarised): 53 min on 32 vCPUs (Intel Xeon).", "Together these used 407 vCPU-hours.", "Its runs, timed or not, include those on the perfect crystal."]}}